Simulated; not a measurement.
{"formula": "Zr3RhAl3", "space_group": "Cmcm", "property": "Bader charges", "method": {"name": "r²SCAN, with Bader's analysis of the density", "program": "our DFT code", "known_error": "In our tests on over 100 crystals, our DFT code's and VASP's mean charges of an element differed by 0.01 e in the median, and by about 0.3 e at most, in perchlorates, where our DFT code's match a calculation with all the electrons."}, "notes": ["Sites are numbered by element in the order of the structure's list, and are given only where an element's atoms differ by 0.05 e or more.", "A Bader charge is not an oxidation state: in a salt it's usually smaller, and in an alloy it also counts how the atoms share the space.", "Our own script averages the atoms' charges, and gives any maximum of the density on a bond between two like atoms of a non-metal or metalloid to those atoms.", "Electrons between the atoms, as in an electride, count as an atom's unless the density has a maximum there."], "structure": {"cell": {"a": 3.405, "b": 10.762, "c": 14.184}, "sites": [["Zr", "4c", 0, 0.006, 0.25], ["Zr", "8f", 0, 0.3101, 0.5923], ["Rh", "4a", 0, 0, 0], ["Al", "4c", 0, 0.2714, 0.25], ["Al", "8f", 0, 0.4099, 0.1024]], "relaxed_in": "r²SCAN", "starting_structure": "a calculated one from the Alexandria database"}, "values": {"mean_charges_e": {"Zr": 1.17, "Rh": -2.77, "Al": -0.25}, "charges_of_unlike_sites_e": {"Zr1": 1.05, "Zr2": 1.24, "Al1": -0.86, "Al2": 0.05}, "mean_basin_volumes_Å3": {"Zr": 17.0, "Rh": 27.4, "Al": 17.1}}, "ground_state": {"method": "r²SCAN", "program": "our DFT code", "energy_above_hull_meV_per_atom": 69, "magnetic_order": "none"}, "run_times": {"this_property": ["Our DFT code, r²SCAN single point with Bader charges (14 atoms, 384 k-points): 20 s on 16 vCPUs (Intel Xeon)."]}}